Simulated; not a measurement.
{"material": "amorphous Al₀.₆Hf₀.₄O₁.₇ on GaN", "family": "amorphous insulators on GaN and silicon carbide", "design": {"channel": "GaN", "host": "Al", "guest": "Hf", "share": 0.4, "nitrogen": 0}, "what": "one periodic stack of amorphous Al₀.₆Hf₀.₄O₁.₇ and GaN(0001), with two interfaces", "formula": "Al26Ga120Hf17H18N120O82", "method": "Quenched from the melt with the learned potential PET-MAD, and partly relaxed in r²SCAN with the channel's inner planes held. The barriers use this stack's line-up, HSE06 edges for the channel, and dielectric-dependent PBE0 edges for the vibrating glass. The channel is two mirrored halves, whose backs are capped with hydrogen and face each other across a gap.", "check_against_measurements": {"summary": "Barriers for holes were compared with 18 photoemission values from three groups, mostly of simple oxides on GaN. A change of insulator within one group's values was 0.63 eV off, against 1.03 eV for predicting no change, but among the metal oxides alone it was hardly better than predicting no change. Barriers for electrons failed the same check (1.6 eV off, no better than no change), and oxynitrides, the interface's own dipole and the other properties are unchecked.", "properties": {"barrier for holes": {"bar": "missed, with an error in a change of 0.63 eV, where 0.5 was allowed and predicting no change gives 1.03", "least_change_taken_as_resolved": "0.65 eV"}}, "failed": {"barrier for electrons": "an error in a change of 1.63 eV, against a bar of 0.50 and 1.60 for predicting no change"}}, "known_limit": "Against 12 measured cases on GaN and SiC, ten of this method's conduction edges were within about 0.8 eV, as often high as low. MgO's was about 3 eV too low, and that of an oxide of Al and Ti 1.5 eV too high. So a change in the barrier for electrons between insulators was no better than predicting none.", "caveats": ["By our own rule, a cell is partly crystallised if its cations' strongest Bragg peak is over half a perfect crystal's. Glassy ones have 0.15 to 0.4 of it, and some lie between.", "The hybrid's gaps of these glasses can miss those of real films by about 2 eV either way. Silica's is 9.9 eV against a measured 8.9 (Afanas'ev and Stesmans, 2000), and MgO's barriers on GaN are 2.3 eV for holes and 0.1 for electrons, against a measured 1.2 and 2.8 (Supardan and colleagues, 2019)."], "against_photoemission": "This very pair wasn't compared. In the check's Al₂O₃ on GaN, the insulator's conduction edge over the channel's valence edge is 0.13 eV above the median of 3 series of measurements (whose values span 0.8 eV), and the barrier for holes is within 0.1 eV of the median of 2 series of measurements (whose values span 0.8 eV). In the check's Al₀.₆₄Ti₀.₃₆O₁.₆₈ on GaN, the insulator's conduction edge over the channel's valence edge is 1.55 eV above one group's measured value, and the barrier for holes is 0.66 eV above one group's measured value. This design may miss by another amount.", "quench_ps": 13.8, "partly_crystallised": false, "strongest_bragg_peak_of_the_cations": 0.21, "barriers_ev": {"electrons": 2.619, "holes": 1.041}, "r2scan_gap_at_one_k_point_ev": 1.83, "largest_force_left_ev_angstrom": 0.054, "structure_from_learned_potential": {"lattice_angstrom": [[9.567, 5.524, 0.0], [-9.567, 5.524, 0.0], [0.0, 0.0, 45.845]], "sites_fractional": [["Ga", 0.9926, 0.4926, 0.6126], ["Ga", 0.163, 0.8321, 0.61], ["Ga", 0.9989, 0.001, 0.6102], ["Ga", 0.1652, 0.3297, 0.6137], ["Ga", 0.3292, 0.6669, 0.6104], ["Ga", 0.3282, 0.1658, 0.6086], ["Ga", 0.502, 0.5027, 0.6114], ["Ga", 0.6678, 0.8361, 0.6119], ["Ga", 0.4967, 0.0053, 0.6138], ["Ga", 0.6666, 0.3362, 0.6116], ["Ga", 0.8378, 0.6726, 0.6107], ["Ga", 0.8351, 0.1672, 0.612], ["N", 0.1608, 0.6611, 0.598], ["N", 0.3304, 0.9979, 0.5971], ["N", 0.1623, 0.1658, 0.596], ["N", 0.3336, 0.5006, 0.5989], ["N", 0.4986, 0.8369, 0.5993], ["N", 0.5003, 0.3354, 0.598], ["N", 0.6681, 0.67, 0.5975], ["N", 0.8313, 0.0005, 0.5976], ["N", 0.6668, 0.1689, 0.5989], ["N", 0.8331, 0.502, 0.5978], ["N", 0.9995, 0.8361, 0.5964], ["N", 0.0001, 0.3329, 0.5981], ["Ga", 0.1653, 0.6652, 0.5552], ["Ga", 0.3333, 0.9994, 0.5549], ["Ga", 0.1656, 0.1668, 0.5545], ["Ga", 0.3329, 0.4992, 0.5557], ["Ga", 0.5002, 0.8345, 0.5559], ["Ga", 0.5006, 0.3341, 0.5551], ["Ga", 0.6671, 0.6674, 0.5552], ["Ga", 0.8332, 0.0002, 0.5551], ["Ga", 0.6667, 0.1667, 0.5559], ["Ga", 0.8337, 0.5002, 0.5552], ["Ga", 0.9999, 0.8339, 0.5545], ["Ga", 0.0004, 0.3333, 0.5557], ["N", 0.0, 0.5, 0.5414], ["N", 0.1667, 0.8333, 0.5414], ["N", 0.0, 0.0, 0.5414], ["N", 0.1667, 0.3333, 0.5414], ["N", 0.3333, 0.6667, 0.5414], ["N", 0.3333, 0.1667, 0.5414], ["N", 0.5, 0.5, 0.5414], ["N", 0.6667, 0.8333, 0.5414], ["N", 0.5, 0.0, 0.5414], ["N", 0.6667, 0.3333, 0.5414], ["N", 0.8333, 0.6667, 0.5414], ["N", 0.8333, 0.1667, 0.5414], ["Ga", 0.0, 0.5, 0.4987], ["Ga", 0.1667, 0.8333, 0.4987], ["Ga", 0.0, 0.0, 0.4987], ["Ga", 0.1667, 0.3333, 0.4987], ["Ga", 0.3333, 0.6667, 0.4987], ["Ga", 0.3333, 0.1667, 0.4987], ["Ga", 0.5, 0.5, 0.4987], ["Ga", 0.6667, 0.8333, 0.4987], ["Ga", 0.5, 0.0, 0.4987], ["Ga", 0.6667, 0.3333, 0.4987], ["Ga", 0.8333, 0.6667, 0.4987], ["Ga", 0.8333, 0.1667, 0.4987], ["N", 0.1667, 0.6667, 0.4847], ["N", 0.3333, 1.0, 0.4847], ["N", 0.1667, 0.1667, 0.4847], ["N", 0.3333, 0.5, 0.4847], ["N", 0.5, 0.8333, 0.4847], ["N", 0.5, 0.3333, 0.4847], ["N", 0.6667, 0.6667, 0.4847], ["N", 0.8333, 1.0, 0.4847], ["N", 0.6667, 0.1667, 0.4847], ["N", 0.8333, 0.5, 0.4847], ["N", 0.0, 0.8333, 0.4847], ["N", 1.0, 0.3333, 0.4847], ["Ga", 0.1667, 0.6667, 0.4421], ["Ga", 0.3333, 1.0, 0.4421], ["Ga", 0.1667, 0.1667, 0.4421], ["Ga", 0.3333, 0.5, 0.4421], ["Ga", 0.5, 0.8333, 0.4421], ["Ga", 0.5, 0.3333, 0.4421], ["Ga", 0.6667, 0.6667, 0.4421], ["Ga", 0.8333, 1.0, 0.4421], ["Ga", 0.6667, 0.1667, 0.4421], ["Ga", 0.8333, 0.5, 0.4421], ["Ga", 0.0, 0.8333, 0.4421], ["Ga", 1.0, 0.3333, 0.4421], ["N", 0.0, 0.5, 0.4281], ["N", 0.1667, 0.8333, 0.4281], ["N", 0.0, 0.0, 0.4281], ["N", 0.1667, 0.3333, 0.4281], ["N", 0.3333, 0.6667, 0.4281], ["N", 0.3333, 0.1667, 0.4281], ["N", 0.5, 0.5, 0.4281], ["N", 0.6667, 0.8333, 0.4281], ["N", 0.5, 0.0, 0.4281], ["N", 0.6667, 0.3333, 0.4281], ["N", 0.8333, 0.6667, 0.4281], ["N", 0.8333, 0.1667, 0.4281], ["Ga", 0.0, 0.5, 0.3854], ["Ga", 0.1667, 0.8333, 0.3854], ["Ga", 0.0, 0.0, 0.3854], ["Ga", 0.1667, 0.3333, 0.3854], ["Ga", 0.3333, 0.6667, 0.3854], ["Ga", 0.3333, 0.1667, 0.3854], ["Ga", 0.5, 0.5, 0.3854], ["Ga", 0.6667, 0.8333, 0.3854], ["Ga", 0.5, 0.0, 0.3854], ["Ga", 0.6667, 0.3333, 0.3854], ["Ga", 0.8333, 0.6667, 0.3854], ["Ga", 0.8333, 0.1667, 0.3854], ["N", 0.1667, 0.6667, 0.3714], ["N", 0.3333, 1.0, 0.3714], ["N", 0.1667, 0.1667, 0.3714], ["N", 0.3333, 0.5, 0.3714], ["N", 0.5, 0.8333, 0.3714], ["N", 0.5, 0.3333, 0.3714], ["N", 0.6667, 0.6667, 0.3714], ["N", 0.8333, 1.0, 0.3714], ["N", 0.6667, 0.1667, 0.3714], ["N", 0.8333, 0.5, 0.3714], ["N", 0.0, 0.8333, 0.3714], ["N", 1.0, 0.3333, 0.3714], ["H", 0.3333, 1.0, 0.3492], ["H", 0.1667, 0.1667, 0.3492], ["H", 0.3333, 0.5, 0.3492], ["H", 0.5, 0.8333, 0.3492], ["H", 0.6667, 0.6667, 0.3492], ["H", 0.6667, 0.1667, 0.3492], ["H", 0.8333, 0.5, 0.3492], ["H", 0.0, 0.8333, 0.3492], ["H", 1.0, 0.3333, 0.3492], ["Ga", 0.9981, 0.5009, 0.9996], ["Ga", 0.1686, 0.8266, 0.0014], ["Ga", 0.9966, 0.989, 0.002], ["Ga", 0.1645, 0.3245, 0.0017], ["Ga", 0.3324, 0.655, 0.0006], ["Ga", 0.3258, 0.1587, 0.002], ["Ga", 0.4971, 0.4938, 0.0001], ["Ga", 0.6692, 0.8312, 0.9985], ["Ga", 0.499, 0.9965, 0.0002], ["Ga", 0.6641, 0.3324, 0.0021], ["Ga", 0.8269, 0.6595, 0.9991], ["Ga", 0.8364, 0.1673, 0.9959], ["N", 0.1674, 0.6602, 0.0147], ["N", 0.3339, 0.9949, 0.015], ["N", 0.1609, 0.1571, 0.0163], ["N", 0.3321, 0.4913, 0.0151], ["N", 0.4992, 0.8288, 0.0121], ["N", 0.4945, 0.3265, 0.0144], ["N", 0.6633, 0.662, 0.0138], ["N", 0.8333, 0.0021, 0.0132], ["N", 0.668, 0.1634, 0.0125], ["N", 0.8321, 0.4974, 0.0144], ["N", 0.9977, 0.8208, 0.0142], ["N", 0.9981, 0.3328, 0.0122], ["Ga", 0.1667, 0.6656, 0.0569], ["Ga", 0.3336, 0.9993, 0.0572], ["Ga", 0.166, 0.1655, 0.0577], ["Ga", 0.3335, 0.499, 0.0571], ["Ga", 0.5002, 0.8326, 0.0559], ["Ga", 0.499, 0.3328, 0.057], ["Ga", 0.6664, 0.6663, 0.0563], ["Ga", 0.8332, 0.0011, 0.056], ["Ga", 0.6677, 0.166, 0.056], ["Ga", 0.834, 0.5007, 0.0568], ["Ga", 0.9996, 0.8313, 0.0568], ["Ga", 0.9991, 0.333, 0.0558], ["N", 0.0, 0.5, 0.0706], ["N", 0.1667, 0.8333, 0.0706], ["N", 0.0, 0.0, 0.0706], ["N", 0.1667, 0.3333, 0.0706], ["N", 0.3333, 0.6667, 0.0706], ["N", 0.3333, 0.1667, 0.0706], ["N", 0.5, 0.5, 0.0706], ["N", 0.6667, 0.8333, 0.0706], ["N", 0.5, 0.0, 0.0706], ["N", 0.6667, 0.3333, 0.0706], ["N", 0.8333, 0.6667, 0.0706], ["N", 0.8333, 0.1667, 0.0706], ["Ga", 0.0, 0.5, 0.1133], ["Ga", 0.1667, 0.8333, 0.1133], ["Ga", 0.0, 0.0, 0.1133], ["Ga", 0.1667, 0.3333, 0.1133], ["Ga", 0.3333, 0.6667, 0.1133], ["Ga", 0.3333, 0.1667, 0.1133], ["Ga", 0.5, 0.5, 0.1133], ["Ga", 0.6667, 0.8333, 0.1133], ["Ga", 0.5, 0.0, 0.1133], ["Ga", 0.6667, 0.3333, 0.1133], ["Ga", 0.8333, 0.6667, 0.1133], ["Ga", 0.8333, 0.1667, 0.1133], ["N", 0.1667, 0.6667, 0.1273], ["N", 0.3333, 1.0, 0.1273], ["N", 0.1667, 0.1667, 0.1273], ["N", 0.3333, 0.5, 0.1273], ["N", 0.5, 0.8333, 0.1273], ["N", 0.5, 0.3333, 0.1273], ["N", 0.6667, 0.6667, 0.1273], ["N", 0.8333, 1.0, 0.1273], ["N", 0.6667, 0.1667, 0.1273], ["N", 0.8333, 0.5, 0.1273], ["N", 0.0, 0.8333, 0.1273], ["N", 1.0, 0.3333, 0.1273], ["Ga", 0.1667, 0.6667, 0.17], ["Ga", 0.3333, 1.0, 0.17], ["Ga", 0.1667, 0.1667, 0.17], ["Ga", 0.3333, 0.5, 0.17], ["Ga", 0.5, 0.8333, 0.17], ["Ga", 0.5, 0.3333, 0.17], ["Ga", 0.6667, 0.6667, 0.17], ["Ga", 0.8333, 1.0, 0.17], ["Ga", 0.6667, 0.1667, 0.17], ["Ga", 0.8333, 0.5, 0.17], ["Ga", 0.0, 0.8333, 0.17], ["Ga", 1.0, 0.3333, 0.17], ["N", 0.0, 0.5, 0.1839], ["N", 0.1667, 0.8333, 0.1839], ["N", 0.0, 0.0, 0.1839], ["N", 0.1667, 0.3333, 0.1839], ["N", 0.3333, 0.6667, 0.1839], ["N", 0.3333, 0.1667, 0.1839], ["N", 0.5, 0.5, 0.1839], ["N", 0.6667, 0.8333, 0.1839], ["N", 0.5, 0.0, 0.1839], ["N", 0.6667, 0.3333, 0.1839], ["N", 0.8333, 0.6667, 0.1839], ["N", 0.8333, 0.1667, 0.1839], ["Ga", 0.0, 0.5, 0.2266], ["Ga", 0.1667, 0.8333, 0.2266], ["Ga", 0.0, 0.0, 0.2266], ["Ga", 0.1667, 0.3333, 0.2266], ["Ga", 0.3333, 0.6667, 0.2266], ["Ga", 0.3333, 0.1667, 0.2266], ["Ga", 0.5, 0.5, 0.2266], ["Ga", 0.6667, 0.8333, 0.2266], ["Ga", 0.5, 0.0, 0.2266], ["Ga", 0.6667, 0.3333, 0.2266], ["Ga", 0.8333, 0.6667, 0.2266], ["Ga", 0.8333, 0.1667, 0.2266], ["N", 0.1667, 0.6667, 0.2406], ["N", 0.3333, 1.0, 0.2406], ["N", 0.1667, 0.1667, 0.2406], ["N", 0.3333, 0.5, 0.2406], ["N", 0.5, 0.8333, 0.2406], ["N", 0.5, 0.3333, 0.2406], ["N", 0.6667, 0.6667, 0.2406], ["N", 0.8333, 1.0, 0.2406], ["N", 0.6667, 0.1667, 0.2406], ["N", 0.8333, 0.5, 0.2406], ["N", 0.0, 0.8333, 0.2406], ["N", 1.0, 0.3333, 0.2406], ["H", 0.3333, 1.0, 0.2628], ["H", 0.1667, 0.1667, 0.2628], ["H", 0.3333, 0.5, 0.2628], ["H", 0.5, 0.8333, 0.2628], ["H", 0.6667, 0.6667, 0.2628], ["H", 0.6667, 0.1667, 0.2628], ["H", 0.8333, 0.5, 0.2628], ["H", 0.0, 0.8333, 0.2628], ["H", 1.0, 0.3333, 0.2628], ["O", 0.2237, 0.8214, 0.9618], ["Hf", 0.9508, 0.2366, 0.9114], ["Hf", 0.7881, 0.2865, 0.6795], ["O", 0.1661, 0.3607, 0.8071], ["Al", 0.4767, 0.7011, 0.7357], ["O", 0.2825, 0.1072, 0.9632], ["O", 0.5347, 0.8202, 0.704], ["O", 0.3939, 0.5709, 0.7666], ["O", 0.656, 0.5668, 0.7989], ["O", 0.9772, 0.4694, 0.6544], ["O", 0.0111, 0.6253, 0.7869], ["O", 0.9852, 0.9112, 0.8679], ["O", 0.7491, 0.1998, 0.8998], ["Al", 0.2773, 0.7546, 0.8447], ["Al", 0.9205, 0.6115, 0.9358], ["Hf", 0.7446, 0.2075, 0.7957], ["Al", 0.1635, 0.1622, 0.6697], ["O", 0.6448, 0.7114, 0.7462], ["Hf", 0.5608, 0.742, 0.8796], ["Hf", 0.1321, 0.6417, 0.6734], ["O", 0.0435, 0.7347, 0.7006], ["Hf", 0.8332, 0.8474, 0.9316], ["O", 0.8636, 0.6636, 0.8298], ["O", 0.9767, 0.0748, 0.9209], ["O", 0.18, 0.5751, 0.8496], ["O", 0.18, 0.7925, 0.7507], ["O", 0.0967, 0.8959, 0.8071], ["Al", 0.3234, 0.9902, 0.9468], ["O", 0.5345, 0.5747, 0.8527], ["O", 0.8315, 0.6071, 0.7497], ["Al", 0.1939, 0.541, 0.8889], ["Al", 0.3914, 0.4037, 0.8668], ["Al", 0.5689, 0.6395, 0.7814], ["O", 0.4821, 0.042, 0.6522], ["O", 0.6657, 0.841, 0.6531], ["O", 0.1698, 0.2856, 0.9633], ["O", 0.2502, 0.2268, 0.918], ["O", 0.8496, 0.3117, 0.8328], ["O", 0.8367, 0.0955, 0.7948], ["Al", 0.6802, 0.565, 0.8379], ["Al", 0.8347, 0.5806, 0.7911], ["Al", 0.7684, 0.6886, 0.7247], ["O", 0.9551, 0.1681, 0.8682], ["O", 0.3023, 0.6053, 0.9614], ["O", 0.9943, 0.7746, 0.9185], ["Al", 0.4651, 0.8582, 0.7923], ["Hf", 0.7933, 0.3646, 0.8728], ["Al", 0.1502, 0.7995, 0.7882], ["O", 0.1691, 0.9902, 0.6863], ["O", 0.3802, 0.6168, 0.9032], ["O", 0.8317, 0.1988, 0.9545], ["O", 0.0837, 0.4569, 0.7597], ["O", 0.1616, 0.302, 0.6518], ["O", 0.176, 0.6835, 0.9086], ["O", 0.2245, 0.3122, 0.7458], ["O", 0.5776, 0.7865, 0.7991], ["Hf", 0.838, 0.9998, 0.6808], ["Hf", 0.6224, 0.4771, 0.9284], ["O", 0.0135, 0.5569, 0.9593], ["O", 0.669, 0.3533, 0.9621], ["Al", 0.7108, 0.9483, 0.814], ["O", 0.5433, 0.5404, 0.652], ["O", 0.6913, 0.5334, 0.7029], ["O", 0.3057, 0.2422, 0.7008], ["O", 0.2986, 0.7997, 0.8065], ["Hf", 0.3162, 0.4363, 0.9325], ["O", 0.5283, 0.2457, 0.9143], ["Al", 0.1471, 0.1501, 0.7276], ["Hf", 0.6814, 0.3759, 0.7391], ["Hf", 0.0681, 0.3543, 0.8423], ["Al", 0.3586, 0.1812, 0.8974], ["O", 0.867, 0.4129, 0.7138], ["O", 0.8452, 0.6794, 0.6515], ["O", 0.8337, 0.1604, 0.6525], ["O", 0.7464, 0.0955, 0.7027], ["O", 0.6883, 0.372, 0.6526], ["O", 0.1254, 0.7968, 0.6489], ["Hf", 0.3951, 0.1119, 0.6798], ["Hf", 0.5579, 0.0141, 0.7241], ["O", 0.9905, 0.9883, 0.6512], ["Hf", 0.0365, 0.5827, 0.7418], ["O", 0.6887, 0.6649, 0.9096], ["O", 0.4952, 0.0293, 0.958], ["O", 0.4595, 0.4353, 0.9034], ["O", 0.1577, 0.8078, 0.8589], ["Al", 0.384, 0.3912, 0.7249], ["O", 0.0281, 0.1301, 0.6989], ["O", 0.8039, 0.4762, 0.912], ["O", 0.5868, 0.0188, 0.8096], ["O", 0.0055, 0.9628, 0.963], ["O", 0.7024, 0.8424, 0.96], ["O", 0.5939, 0.2197, 0.7015], ["O", 0.3099, 0.1698, 0.6478], ["O", 0.6396, 0.1647, 0.7547], ["Al", 0.1315, 0.123, 0.9455], ["O", 0.3672, 0.2382, 0.8622], ["O", 0.7583, 0.3947, 0.7813], ["O", 0.185, 0.6078, 0.7106], ["O", 0.5108, 0.3788, 0.7447], ["O", 0.3643, 0.9712, 0.7118], ["O", 0.3204, 0.6679, 0.6523], ["Al", 0.8778, 0.9827, 0.871], ["O", 0.1312, 0.0037, 0.7425], ["Hf", 0.4872, 0.6784, 0.6725], ["Al", 0.1759, 0.8999, 0.7221], ["Al", 0.1899, 0.6553, 0.9461], ["O", 0.477, 0.8533, 0.7541], ["O", 0.8524, 0.8326, 0.6989], ["Al", 0.0201, 0.8274, 0.84], ["Hf", 0.6547, 0.1984, 0.9382], ["O", 0.7401, 0.8871, 0.8457], ["O", 0.4852, 0.4779, 0.9596], ["O", 0.8047, 0.642, 0.9582], ["O", 0.991, 0.4151, 0.8816], ["O", 0.7402, 0.9075, 0.8989], ["O", 0.4442, 0.806, 0.8594], ["Al", 0.1429, 0.8244, 0.8968], ["Al", 0.002, 0.8338, 0.6724], ["O", 0.1285, 0.4198, 0.9216], ["Al", 0.6933, 0.5307, 0.6656], ["Al", 0.2115, 0.424, 0.772], ["O", 0.2825, 0.9924, 0.9093], ["O", 0.6714, 0.4195, 0.8539], ["O", 0.4267, 0.5557, 0.7087], ["O", 0.2289, 0.3977, 0.8701]]}, "structure_after_r2scan": {"lattice_angstrom": [[9.567, 5.524, 0.0], [-9.567, 5.524, 0.0], [0.0, 0.0, 45.845]], "sites_fractional": [["Ga", 0.9934, 0.494, 0.613], ["Ga", 0.1638, 0.8336, 0.6104], ["Ga", 0.9993, 0.002, 0.6106], ["Ga", 0.1651, 0.3303, 0.614], ["Ga", 0.3298, 0.6681, 0.6108], ["Ga", 0.3287, 0.1671, 0.6091], ["Ga", 0.5024, 0.5038, 0.6118], ["Ga", 0.6684, 0.8373, 0.6123], ["Ga", 0.4973, 0.007, 0.6142], ["Ga", 0.6673, 0.3375, 0.612], ["Ga", 0.8384, 0.6737, 0.6111], ["Ga", 0.8353, 0.1684, 0.6124], ["N", 0.1615, 0.6625, 0.5982], ["N", 0.3311, 0.9996, 0.5973], ["N", 0.1627, 0.1668, 0.5962], ["N", 0.3339, 0.5016, 0.5992], ["N", 0.499, 0.8382, 0.5995], ["N", 0.5009, 0.3366, 0.5982], ["N", 0.6687, 0.6711, 0.5977], ["N", 0.8319, 0.0017, 0.5979], ["N", 0.6673, 0.1703, 0.5991], ["N", 0.8339, 0.5032, 0.598], ["N", 0.0001, 0.8372, 0.5966], ["N", 0.0005, 0.3342, 0.5983], ["Ga", 0.1653, 0.6653, 0.5554], ["Ga", 0.3334, 0.9997, 0.5552], ["Ga", 0.1656, 0.1669, 0.5547], ["Ga", 0.3329, 0.4993, 0.556], ["Ga", 0.5003, 0.8348, 0.5561], ["Ga", 0.5008, 0.3343, 0.5553], ["Ga", 0.6672, 0.6676, 0.5554], ["Ga", 0.8332, 0.0004, 0.5554], ["Ga", 0.6667, 0.167, 0.5561], ["Ga", 0.8339, 0.5005, 0.5555], ["Ga", 0.9999, 0.834, 0.5547], ["Ga", 0.0005, 0.3335, 0.5559], ["N", 0.0, 0.5, 0.5414], ["N", 0.1667, 0.8333, 0.5414], ["N", 0.0, 0.0, 0.5414], ["N", 0.1667, 0.3333, 0.5414], ["N", 0.3333, 0.6667, 0.5414], ["N", 0.3333, 0.1667, 0.5414], ["N", 0.5, 0.5, 0.5414], ["N", 0.6667, 0.8333, 0.5414], ["N", 0.5, 0.0, 0.5414], ["N", 0.6667, 0.3333, 0.5414], ["N", 0.8333, 0.6667, 0.5414], ["N", 0.8333, 0.1667, 0.5414], ["Ga", 0.0, 0.5, 0.4987], ["Ga", 0.1667, 0.8333, 0.4987], ["Ga", 0.0, 0.0, 0.4987], ["Ga", 0.1667, 0.3333, 0.4987], ["Ga", 0.3333, 0.6667, 0.4987], ["Ga", 0.3333, 0.1667, 0.4987], ["Ga", 0.5, 0.5, 0.4987], ["Ga", 0.6667, 0.8333, 0.4987], ["Ga", 0.5, 0.0, 0.4987], ["Ga", 0.6667, 0.3333, 0.4987], ["Ga", 0.8333, 0.6667, 0.4987], ["Ga", 0.8333, 0.1667, 0.4987], ["N", 0.1667, 0.6667, 0.4847], ["N", 0.3333, 1.0, 0.4847], ["N", 0.1667, 0.1667, 0.4847], ["N", 0.3333, 0.5, 0.4847], ["N", 0.5, 0.8333, 0.4847], ["N", 0.5, 0.3333, 0.4847], ["N", 0.6667, 0.6667, 0.4847], ["N", 0.8333, 1.0, 0.4847], ["N", 0.6667, 0.1667, 0.4847], ["N", 0.8333, 0.5, 0.4847], ["N", 0.0, 0.8333, 0.4847], ["N", 1.0, 0.3333, 0.4847], ["Ga", 0.1667, 0.6667, 0.4421], ["Ga", 0.3333, 1.0, 0.4421], ["Ga", 0.1667, 0.1667, 0.4421], ["Ga", 0.3333, 0.5, 0.4421], ["Ga", 0.5, 0.8333, 0.4421], ["Ga", 0.5, 0.3333, 0.4421], ["Ga", 0.6667, 0.6667, 0.4421], ["Ga", 0.8333, 1.0, 0.4421], ["Ga", 0.6667, 0.1667, 0.4421], ["Ga", 0.8333, 0.5, 0.4421], ["Ga", 0.0, 0.8333, 0.4421], ["Ga", 1.0, 0.3333, 0.4421], ["N", 0.0, 0.5, 0.4281], ["N", 0.1667, 0.8333, 0.4281], ["N", 0.0, 0.0, 0.4281], ["N", 0.1667, 0.3333, 0.4281], ["N", 0.3333, 0.6667, 0.4281], ["N", 0.3333, 0.1667, 0.4281], ["N", 0.5, 0.5, 0.4281], ["N", 0.6667, 0.8333, 0.4281], ["N", 0.5, 0.0, 0.4281], ["N", 0.6667, 0.3333, 0.4281], ["N", 0.8333, 0.6667, 0.4281], ["N", 0.8333, 0.1667, 0.4281], ["Ga", 0.0, 0.5, 0.3854], ["Ga", 0.1667, 0.8333, 0.3854], ["Ga", 0.0, 0.0, 0.3854], ["Ga", 0.1667, 0.3333, 0.3854], ["Ga", 0.3333, 0.6667, 0.3854], ["Ga", 0.3333, 0.1667, 0.3854], ["Ga", 0.5, 0.5, 0.3854], ["Ga", 0.6667, 0.8333, 0.3854], ["Ga", 0.5, 0.0, 0.3854], ["Ga", 0.6667, 0.3333, 0.3854], ["Ga", 0.8333, 0.6667, 0.3854], ["Ga", 0.8333, 0.1667, 0.3854], ["N", 0.1667, 0.6667, 0.3714], ["N", 0.3333, 1.0, 0.3714], ["N", 0.1667, 0.1667, 0.3714], ["N", 0.3333, 0.5, 0.3714], ["N", 0.5, 0.8333, 0.3714], ["N", 0.5, 0.3333, 0.3714], ["N", 0.6667, 0.6667, 0.3714], ["N", 0.8333, 1.0, 0.3714], ["N", 0.6667, 0.1667, 0.3714], ["N", 0.8333, 0.5, 0.3714], ["N", 0.0, 0.8333, 0.3714], ["N", 1.0, 0.3333, 0.3714], ["H", 0.3333, 1.0, 0.3492], ["H", 0.1667, 0.1667, 0.3492], ["H", 0.3333, 0.5, 0.3492], ["H", 0.5, 0.8333, 0.3492], ["H", 0.6667, 0.6667, 0.3492], ["H", 0.6667, 0.1667, 0.3492], ["H", 0.8333, 0.5, 0.3492], ["H", 0.0, 0.8333, 0.3492], ["H", 1.0, 0.3333, 0.3492], ["Ga", 0.0005, 0.5049, 0.9994], ["Ga", 0.1715, 0.8301, 0.0012], ["Ga", 0.9989, 0.9929, 0.0018], ["Ga", 0.167, 0.3285, 0.0017], ["Ga", 0.3348, 0.6588, 0.0006], ["Ga", 0.3276, 0.1616, 0.0019], ["Ga", 0.4994, 0.4973, 1.0], ["Ga", 0.6717, 0.8348, 0.9983], ["Ga", 0.5014, 0.0006, 0.9999], ["Ga", 0.6662, 0.336, 0.002], ["Ga", 0.8295, 0.6632, 0.9991], ["Ga", 0.8382, 0.1714, 0.9959], ["N", 0.1697, 0.6637, 0.0147], ["N", 0.3362, 0.998, 0.015], ["N", 0.163, 0.1607, 0.0162], ["N", 0.3345, 0.495, 0.0151], ["N", 0.5017, 0.8326, 0.0121], ["N", 0.4963, 0.3297, 0.0143], ["N", 0.6658, 0.6655, 0.0137], ["N", 0.8356, 0.0054, 0.0132], ["N", 0.67, 0.167, 0.0127], ["N", 0.8345, 0.5008, 0.0144], ["N", 0.0005, 0.8246, 0.014], ["N", 0.0005, 0.3367, 0.0122], ["Ga", 0.1669, 0.666, 0.0568], ["Ga", 0.3338, 0.9997, 0.0571], ["Ga", 0.1661, 0.1659, 0.0576], ["Ga", 0.3337, 0.4993, 0.057], ["Ga", 0.5005, 0.8333, 0.0558], ["Ga", 0.4991, 0.3332, 0.0568], ["Ga", 0.6667, 0.6667, 0.0562], ["Ga", 0.8335, 0.0016, 0.0559], ["Ga", 0.6678, 0.1664, 0.0559], ["Ga", 0.8343, 0.5011, 0.0567], ["Ga", 0.9999, 0.8316, 0.0566], ["Ga", 0.9993, 0.3335, 0.0557], ["N", 0.0, 0.5, 0.0706], ["N", 0.1667, 0.8333, 0.0706], ["N", 0.0, 0.0, 0.0706], ["N", 0.1667, 0.3333, 0.0706], ["N", 0.3333, 0.6667, 0.0706], ["N", 0.3333, 0.1667, 0.0706], ["N", 0.5, 0.5, 0.0706], ["N", 0.6667, 0.8333, 0.0706], ["N", 0.5, 0.0, 0.0706], ["N", 0.6667, 0.3333, 0.0706], ["N", 0.8333, 0.6667, 0.0706], ["N", 0.8333, 0.1667, 0.0706], ["Ga", 0.0, 0.5, 0.1133], ["Ga", 0.1667, 0.8333, 0.1133], ["Ga", 0.0, 0.0, 0.1133], ["Ga", 0.1667, 0.3333, 0.1133], ["Ga", 0.3333, 0.6667, 0.1133], ["Ga", 0.3333, 0.1667, 0.1133], ["Ga", 0.5, 0.5, 0.1133], ["Ga", 0.6667, 0.8333, 0.1133], ["Ga", 0.5, 0.0, 0.1133], ["Ga", 0.6667, 0.3333, 0.1133], ["Ga", 0.8333, 0.6667, 0.1133], ["Ga", 0.8333, 0.1667, 0.1133], ["N", 0.1667, 0.6667, 0.1273], ["N", 0.3333, 1.0, 0.1273], ["N", 0.1667, 0.1667, 0.1273], ["N", 0.3333, 0.5, 0.1273], ["N", 0.5, 0.8333, 0.1273], ["N", 0.5, 0.3333, 0.1273], ["N", 0.6667, 0.6667, 0.1273], ["N", 0.8333, 1.0, 0.1273], ["N", 0.6667, 0.1667, 0.1273], ["N", 0.8333, 0.5, 0.1273], ["N", 0.0, 0.8333, 0.1273], ["N", 1.0, 0.3333, 0.1273], ["Ga", 0.1667, 0.6667, 0.17], ["Ga", 0.3333, 1.0, 0.17], ["Ga", 0.1667, 0.1667, 0.17], ["Ga", 0.3333, 0.5, 0.17], ["Ga", 0.5, 0.8333, 0.17], ["Ga", 0.5, 0.3333, 0.17], ["Ga", 0.6667, 0.6667, 0.17], ["Ga", 0.8333, 1.0, 0.17], ["Ga", 0.6667, 0.1667, 0.17], ["Ga", 0.8333, 0.5, 0.17], ["Ga", 0.0, 0.8333, 0.17], ["Ga", 1.0, 0.3333, 0.17], ["N", 0.0, 0.5, 0.1839], ["N", 0.1667, 0.8333, 0.1839], ["N", 0.0, 0.0, 0.1839], ["N", 0.1667, 0.3333, 0.1839], ["N", 0.3333, 0.6667, 0.1839], ["N", 0.3333, 0.1667, 0.1839], ["N", 0.5, 0.5, 0.1839], ["N", 0.6667, 0.8333, 0.1839], ["N", 0.5, 0.0, 0.1839], ["N", 0.6667, 0.3333, 0.1839], ["N", 0.8333, 0.6667, 0.1839], ["N", 0.8333, 0.1667, 0.1839], ["Ga", 0.0, 0.5, 0.2266], ["Ga", 0.1667, 0.8333, 0.2266], ["Ga", 0.0, 0.0, 0.2266], ["Ga", 0.1667, 0.3333, 0.2266], ["Ga", 0.3333, 0.6667, 0.2266], ["Ga", 0.3333, 0.1667, 0.2266], ["Ga", 0.5, 0.5, 0.2266], ["Ga", 0.6667, 0.8333, 0.2266], ["Ga", 0.5, 0.0, 0.2266], ["Ga", 0.6667, 0.3333, 0.2266], ["Ga", 0.8333, 0.6667, 0.2266], ["Ga", 0.8333, 0.1667, 0.2266], ["N", 0.1667, 0.6667, 0.2406], ["N", 0.3333, 1.0, 0.2406], ["N", 0.1667, 0.1667, 0.2406], ["N", 0.3333, 0.5, 0.2406], ["N", 0.5, 0.8333, 0.2406], ["N", 0.5, 0.3333, 0.2406], ["N", 0.6667, 0.6667, 0.2406], ["N", 0.8333, 1.0, 0.2406], ["N", 0.6667, 0.1667, 0.2406], ["N", 0.8333, 0.5, 0.2406], ["N", 0.0, 0.8333, 0.2406], ["N", 1.0, 0.3333, 0.2406], ["H", 0.3333, 1.0, 0.2628], ["H", 0.1667, 0.1667, 0.2628], ["H", 0.3333, 0.5, 0.2628], ["H", 0.5, 0.8333, 0.2628], ["H", 0.6667, 0.6667, 0.2628], ["H", 0.6667, 0.1667, 0.2628], ["H", 0.8333, 0.5, 0.2628], ["H", 0.0, 0.8333, 0.2628], ["H", 1.0, 0.3333, 0.2628], ["O", 0.23, 0.8272, 0.9618], ["Hf", 0.9552, 0.2462, 0.9114], ["Hf", 0.7891, 0.2896, 0.6802], ["O", 0.171, 0.3688, 0.8075], ["Al", 0.4767, 0.7059, 0.7358], ["O", 0.2841, 0.1109, 0.9633], ["O", 0.5361, 0.8243, 0.7041], ["O", 0.3928, 0.577, 0.7668], ["O", 0.6568, 0.5723, 0.7992], ["O", 0.9769, 0.4721, 0.6548], ["O", 0.0126, 0.6317, 0.7873], ["O", 0.9902, 0.9226, 0.8678], ["O", 0.7548, 0.2103, 0.8997], ["Al", 0.2809, 0.7648, 0.8445], ["Al", 0.9241, 0.6197, 0.9359], ["Hf", 0.7482, 0.2135, 0.7954], ["Al", 0.1622, 0.1629, 0.6702], ["O", 0.6435, 0.7143, 0.7463], ["Hf", 0.5639, 0.753, 0.8791], ["Hf", 0.1323, 0.6443, 0.6738], ["O", 0.0434, 0.738, 0.7008], ["Hf", 0.8375, 0.857, 0.9311], ["O", 0.8669, 0.676, 0.8294], ["O", 0.9799, 0.0846, 0.9214], ["O", 0.1852, 0.5852, 0.8495], ["O", 0.1802, 0.795, 0.7506], ["O", 0.1036, 0.9055, 0.807], ["Al", 0.3272, 0.996, 0.9466], ["O", 0.5368, 0.5843, 0.8527], ["O", 0.8317, 0.6124, 0.75], ["Al", 0.1981, 0.5498, 0.8886], ["Al", 0.3945, 0.4128, 0.8666], ["Al", 0.5685, 0.6433, 0.7815], ["O", 0.4819, 0.0441, 0.6526], ["O", 0.6662, 0.8428, 0.6533], ["O", 0.1745, 0.2925, 0.9633], ["O", 0.2543, 0.2334, 0.918], ["O", 0.8527, 0.3183, 0.8328], ["O", 0.8423, 0.1035, 0.7943], ["Al", 0.6844, 0.5766, 0.8381], ["Al", 0.836, 0.5878, 0.7912], ["Al", 0.767, 0.6916, 0.7249], ["O", 0.9588, 0.1776, 0.8685], ["O", 0.3057, 0.6109, 0.9615], ["O", 0.9985, 0.7826, 0.9185], ["Al", 0.4682, 0.8643, 0.7925], ["Hf", 0.7988, 0.374, 0.8725], ["Al", 0.1526, 0.8061, 0.788], ["O", 0.1686, 0.9933, 0.6865], ["O", 0.3844, 0.6263, 0.903], ["O", 0.8337, 0.2069, 0.9549], ["O", 0.0779, 0.4552, 0.7604], ["O", 0.1579, 0.3016, 0.6522], ["O", 0.1803, 0.6923, 0.9085], ["O", 0.225, 0.3167, 0.7461], ["O", 0.5808, 0.7925, 0.799], ["Hf", 0.8375, 0.0031, 0.6812], ["Hf", 0.6261, 0.4855, 0.9278], ["O", 0.0176, 0.5656, 0.9595], ["O", 0.6713, 0.3595, 0.9622], ["Al", 0.7159, 0.9548, 0.8132], ["O", 0.543, 0.5418, 0.6524], ["O", 0.6905, 0.5364, 0.7032], ["O", 0.3056, 0.2453, 0.7012], ["O", 0.3019, 0.8077, 0.8063], ["Hf", 0.3202, 0.4442, 0.9322], ["O", 0.5309, 0.2525, 0.9141], ["Al", 0.1471, 0.1534, 0.7281], ["Hf", 0.6803, 0.3794, 0.7395], ["Hf", 0.0721, 0.3641, 0.8422], ["Al", 0.3622, 0.1887, 0.897], ["O", 0.8659, 0.4166, 0.7143], ["O", 0.8452, 0.6812, 0.6518], ["O", 0.8319, 0.1614, 0.6527], ["O", 0.7481, 0.1, 0.7034], ["O", 0.6874, 0.3739, 0.653], ["O", 0.1264, 0.7999, 0.6492], ["Hf", 0.3954, 0.1157, 0.6802], ["Hf", 0.5583, 0.0187, 0.7243], ["O", 0.9899, 0.9896, 0.6515], ["Hf", 0.0352, 0.5847, 0.7424], ["O", 0.6945, 0.6739, 0.9095], ["O", 0.4997, 0.0384, 0.9581], ["O", 0.463, 0.4444, 0.9032], ["O", 0.1605, 0.8162, 0.8589], ["Al", 0.384, 0.3948, 0.7251], ["O", 0.0274, 0.1315, 0.6995], ["O", 0.8082, 0.4823, 0.9126], ["O", 0.5921, 0.0253, 0.8095], ["O", 0.0084, 0.9699, 0.9628], ["O", 0.7057, 0.8495, 0.9598], ["O", 0.5941, 0.2234, 0.7017], ["O", 0.3096, 0.1726, 0.6481], ["O", 0.6405, 0.1698, 0.7548], ["Al", 0.1354, 0.1302, 0.9454], ["O", 0.3707, 0.2476, 0.862], ["O", 0.76, 0.4014, 0.7815], ["O", 0.1835, 0.609, 0.711], ["O", 0.5106, 0.3839, 0.7453], ["O", 0.3642, 0.9754, 0.7122], ["O", 0.3208, 0.6696, 0.6528], ["Al", 0.8814, 0.9924, 0.8704], ["O", 0.1322, 0.0075, 0.7431], ["Hf", 0.4882, 0.6813, 0.6727], ["Al", 0.1757, 0.9038, 0.7223], ["Al", 0.1938, 0.6603, 0.9457], ["O", 0.4792, 0.8595, 0.7542], ["O", 0.8508, 0.8348, 0.6993], ["Al", 0.0246, 0.8388, 0.8397], ["Hf", 0.6579, 0.2072, 0.9378], ["O", 0.7442, 0.8956, 0.8452], ["O", 0.4887, 0.4845, 0.9596], ["O", 0.8084, 0.649, 0.9584], ["O", 0.9963, 0.4266, 0.8817], ["O", 0.7448, 0.9176, 0.8986], ["O", 0.4476, 0.8177, 0.8594], ["Al", 0.1465, 0.8323, 0.8966], ["Al", 0.0016, 0.8361, 0.6726], ["O", 0.1326, 0.4306, 0.922], ["Al", 0.6934, 0.5327, 0.666], ["Al", 0.2112, 0.4285, 0.7721], ["O", 0.2871, 0.9996, 0.9092], ["O", 0.6783, 0.4355, 0.8557], ["O", 0.427, 0.5595, 0.709], ["O", 0.2315, 0.4061, 0.8707]]}, "definitions": "The barrier for holes is the channel's valence edge less the insulator's, and that for electrons is the insulator's conduction edge less the channel's. By our own rule, the glass's valence edge passes over one filled level for every 20 anions, which in oxides usually puts it 0.2 to 0.7 eV under the highest, and with nitrogen can put it further. Its conduction edge passes over up to as many empty levels that are spread over fewer than ten atoms.", "run_times": ["r²SCAN and HSE06 on the channel's crystal (4 atoms): 11 s on 16 vCPUs (Intel Xeon).", "melt, quench and vibrations of the glass with PET-MAD, 6 runs (108 atoms): 1,012 to 2,528 s each on 4 vCPUs (AMD EPYC, Intel Xeon).", "r²SCAN relaxation of the glass in the DFT code, 6 runs (108 atoms): 90 to 277 s each on 16 vCPUs (AMD EPYC, Intel Xeon).", "levels of the glass in the DFT code, once with HSE06 and twice with dielectric-dependent PBE0, 6 runs (108 atoms): 257 to 540 s each on 16 vCPUs (AMD EPYC, Intel Xeon).", "melt and quench of the insulator on the channel with PET-MAD, 10 runs (293 atoms): 744 to 1,775 s each on 16 vCPUs (AMD EPYC, Intel Xeon).", "r²SCAN relaxation of the stack in the DFT code, 10 runs (383 atoms): 344 to 1,208 s each on 16 vCPUs (AMD EPYC, Intel Xeon)."]}